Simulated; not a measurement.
{"formula": "BaSrCu2Sb2", "space_group": "P-3m1", "property": "orbital make-up of the electronic states", "method": {"name": "r²SCAN+rVV10, with Löwdin's projections of the states", "program": "our DFT code", "known_error": "In our tests on 61 crystals, our DFT code and VASP agreed within 0.05 eV on a centre and 1 point on a share nine times in ten, but another choice of orbitals often changes a share by 10 to 60% of itself, and typically moves a centre by 0.1 eV, or by 0.3 for an early metal's d and 0.7 for a metal's p."}, "notes": ["Our DFT code projects the states on free atoms' orbitals, made orthogonal by Löwdin's method, and our own script averages over energy, so counts and shares are approximate.", "A shell's centre is the mean energy of the middle 80% of its filled states, over all its element's atoms, and its marks are the means around their 10% and 90% points. Its count includes its share of the bonds, so a formally empty shell has one too.", "Energies are from the Fermi level, and states are counted down to −12 eV, or −17 for Ba 5p, Sb 5s and Sb 5p. A shell may have gaps between its marks, so its centre is a mean and needn't be a level. Weight in a distant band can pull a mark far out, and the centre too.", "Densities of states are of both spins, and are converged to about 5%, except beside narrow peaks and in dips. Those at the Fermi level are averaged over about 0.1 eV, so beside a steep edge they take in its tail.", "The rest of the states lies in shells that aren't named, such as most elements' outer s, or in no orbital, as between the atoms. Most metals' empty p shells aren't projected on, so their neighbours' counts and shares take in part of that weight.", "The empty d shells of Ba and Sr are projected on for the shares, and not for the counts.", "The d shells of Ba and Sr are wide enough to take in part of the neighbours' states, so their weight at the Fermi level can be too high.", "These states are calculated without spin–orbit coupling, which would split Ba 5p and Sb 5p."], "caution": "The crystal's structure or ground state is in some doubt; see the notes after the results.", "values": {"filled_shells": {"Ba 5p": {"electrons_per_atom": 6.0, "centre_eV": -14.16, "lower_mark_eV": -14.4, "upper_mark_eV": -13.6}, "Cu 3d": {"electrons_per_atom": 9.8, "centre_eV": -3.21, "lower_mark_eV": -3.8, "upper_mark_eV": -2.3}, "Sb 5s": {"electrons_per_atom": 1.7, "centre_eV": -9.76, "lower_mark_eV": -10.2, "upper_mark_eV": -7.1}, "Sb 5p": {"electrons_per_atom": 4.7, "centre_eV": -2.82, "lower_mark_eV": -4.9, "upper_mark_eV": -1.3}}, "states_at_the_fermi_level_per_eV_per_atom": 0.061, "mean_states_per_eV_per_atom_in_ranges_from_the_fermi_level": {"−1.5 to 0 eV": 0.24, "−0.3 to 0 eV": 0.027, "0 to 0.3 eV": 0.24, "0 to 1.5 eV": 0.42}, "shares_at_the_fermi_level_percent": {"Ba 5d": 60, "Sb 5p": 11, "Sr 4d": 9, "Cu 3d": 4, "the rest": 16}, "states_at_the_fermi_level_per_eV_per_atom_of_its_element": {"Ba 5d": 0.22, "Sr 4d": 0.033, "Cu 3d": 0.007, "Sb 5s": 0.0, "Sb 5p": 0.02}}, "structure": {"cell": {"a": 4.533, "c": 9.151}, "sites": [["Ba", "1a", 0, 0, 0], ["Sr", "1b", 0, 0, 0.5], ["Cu", "2d", "1/3", "2/3", 0.265], ["Sb", "2d", "1/3", "2/3", 0.7391]], "relaxed_in": "r²SCAN+rVV10", "starting_structure": "a calculated one from the Open Quantum Materials Database"}, "ground_state": {"method": "r²SCAN+rVV10", "program": "our DFT code", "energy_above_hull_meV_per_atom": 0, "magnetic_order": "none"}, "notes_on_the_results": {"notes": ["Within 1.5 eV of the Fermi level the density of states, per eV and atom and averaged over about 0.1 eV, is highest (1.30) at the lower end of that range. Within 1.5 eV of the Fermi level it is lowest (0.026) at −0.15 eV.", "The remaining notes are on the crystal's structure and ground state.", "The ground state's bands, in r²SCAN+rVV10, touch or overlap only slightly, and that functional can close a real gap."]}, "run_times": {"this_property": ["Our DFT code, r²SCAN+rVV10 single point with density of states, 2 runs (6 atoms, 324 k-points, 2,023-point k-mesh for the density of states): 14 to 18 s each on 16 vCPUs (AMD EPYC).", "Of these, the runs added for the analysis of the shells (methods run: r²SCAN+rVV10) used 3.7 vCPU-minutes.", "Of these, the runs added for the analysis of the Fermi level (methods run: r²SCAN+rVV10) used 4.8 vCPU-minutes.", "A calculation may also rest on runs that weren't added for it."]}}